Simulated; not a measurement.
{"formula": "Zr3RhGa5", "space_group": "P-62m", "property": "relaxed structure and formation energy", "method": {"name": "r²SCAN", "program": "dft", "known_error": "On alloys and other crystals with few anions or none in our tests, it missed measured formation enthalpies by 0.05 eV per atom and volumes by 1.5% on average. Its competing phases and elements may have used any of our builds. Put on one zero, their energies agreed within 0.13 meV per atom in nine of ten, but about one magnetic run in fifty ended in another state."}, "notes": ["A learned potential took the relaxation's first steps, and DFT finished it. No distortion of lower symmetry was looked for, except any that an order of spins or orbitals brings, so the crystal may be unstable against one.", "The hull is built from a list of measured and predicted phases of these elements, in the same method. Most of those were relaxed by a learned potential and then loosely by DFT, which in a few left the potential's cell as it was.", "In our tests the cohesive energies of 22 transition metals missed by 0.4 eV per atom on average, and a compound carries its elements' errors in proportion.", "The states at the Fermi level are averaged over about 0.1 eV.", "A label such as Ga1 counts that element's sites, in the structure's order.", "The formation energy is relative to ω-Zr (lower in r²SCAN than its usual form), fcc Rh and α-Ga.", "Our list of phases has no other structure of this formula, so none was compared."], "values": {"formation_energy_eV_per_atom": -0.744, "energy_above_hull_meV_per_atom": 0, "cohesive_energy_eV_per_atom": 4.82, "band_gap_eV": 0.0, "states_at_fermi_level_per_eV_per_atom": 0.33, "unenhanced_sommerfeld_coefficient_mJ_per_K2_per_mol_of_atoms": 0.78, "density_g_per_cm3": 7.79, "volume_Å3_per_atom": 17.19, "magnetic_order": "none", "dimensions_of_bonding": 3, "is_polar": false, "nearest_neighbours_Å": {"Ga–Ga": 2.56, "Rh–Ga": 2.6, "Zr–Rh": 2.74}, "neighbours": {"Zr": "1 Rh at 2.74 Å, 10 Ga (4 at 2.85, 2 at 3.05 and 4 at 3.13 Å) and 4 Zr at 3.47 Å", "Rh": "6 Ga at 2.60 Å and 3 Zr at 2.74 Å", "Ga1": "3 Ga at 2.56 Å and 6 Zr at 2.85 Å", "Ga2": "4 Ga (2 at 2.56 and 2 at 2.82 Å), 2 Rh at 2.60 Å and 6 Zr (2 at 3.05 and 4 at 3.13 Å)"}, "lowest_mixture_of_other_formulas": [{"formula": "Zr3Ga5", "space_group": "Cmcm", "share_of_atoms": 0.533, "formation_energy_eV_per_atom": -0.673, "structure_is_from": "the Materials Project"}, {"formula": "ZrRhGa2", "space_group": "I4mm", "share_of_atoms": 0.267, "formation_energy_eV_per_atom": -0.803, "structure_is_by_analogy": true}, {"formula": "Zr3Rh2Ga4", "space_group": "P-6", "share_of_atoms": 0.2, "formation_energy_eV_per_atom": -0.826, "structure_is_by_analogy": true}], "energy_above_that_mixture_meV_per_atom": -6}, "structure": {"cell": {"a": 6.644, "c": 4.046}, "sites": [["Zr", "3f", 0.4119, 0, 0], ["Rh", "1a", 0, 0, 0], ["Ga", "2d", "1/3", "2/3", 0.5], ["Ga", "3g", 0.7546, 0, 0.5]], "relaxed_in": "r²SCAN", "before_relaxation": {"source": "a guess, made by putting other elements into another crystal's structure, and relaxing or resizing it with learned potentials", "space_group": "P-62m", "cell": {"a": 6.638, "c": 4.059}, "sites": [["Zr", "3f", 0.417, 0, 0], ["Rh", "1a", 0, 0, 0], ["Ga", "2d", "1/3", "2/3", 0.5], ["Ga", "3g", 0.7588, 0, 0.5]]}}, "notes_on_the_results": {"notes": ["The relaxed crystal is itself among the listed phases, one built by analogy with a form of Lu₃CoGa₅.", "No lower state came from starting with parallel spins."]}, "run_times": {"relaxation_and_ground_state": ["The learned potential PET-MAD, first guess at the structure, which DFT may not use (9 atoms): 14 s on 4 vCPUs (Intel Xeon).", "r²SCAN single point, 5 runs (9 atoms): from 9 s (243 k-points, light settings) to 23 s (768 k-points) on 4 vCPUs (AMD EPYC), summing to 82 s.", "r²SCAN relaxation (9 atoms, 324 k-points, 6 steps): 20 s on 4 vCPUs (AMD EPYC).", "r²SCAN single point with band energies (9 atoms, 360 k-points, bands at 134 k-points): 27 s on 4 vCPUs (AMD EPYC).", "Together these used 9.5 vCPU-minutes."]}}